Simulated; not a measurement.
{"material": "amorphous SiO₂/largely crystalline HfO₂ with an oxide layer of 75% Li and 25% Dy", "family": "dipole layers between amorphous silica and largely crystalline hafnia", "design": {"dopant": "Li", "codopant": "Dy", "share": 25}, "added_cations_1e14_per_cm2": {"Dy": 1.81, "Li": 5.44}, "method": "Learned potentials made this structure. NEP89 quenched the two films, and PET-MAD relaxed them, and then, with every mass set to 25 u, melted the middle of the stack at 5000 K, held it at 3200 K for 4.5 ps, cooled it to 1400 K in 9 ps and then to 100 K, and relaxed it. r²SCAN in our DFT code at 500 eV (PAW, Γ point, dipole correction) then relaxed it for up to 12 steps, towards 0.12 eV/Å. Atoms tagged 0 stayed where the potentials put them, and those tagged 2 moved as one body. The undoped stacks' and crystalline oxides' values were calculated beforehand in our DFT code, with the same PAW files. A threshold shift is the vacuum step of a blank, which is the same stack with a layer of HfO₂, less this stack's. The learned potential is poor for open 4f shells, so it melted Y in place of Dy, and only the DFT relaxation tells the two apart. There Dy is trivalent, with its 4f electrons held in the core, so their levels are left out of the gap.", "check_against_measurements": "This method missed its check: for six elements, differences between mean shifts were 0.32 V off, where 0.25 was allowed and predicting no change gives 0.44. That supports a large change's direction, and not its size. The other quantities are unchecked. Measured with Dy alone, in other stacks: about −0.25 V from a 1 nm cap, of which an unknown share reached the interface (Van Elshocht et al., Journal of Vacuum Science and Technology B 27, 209, 2009). No measured shift was compared for Li.", "limits": "There is no silicon channel, gate metal or fixed charge, and the layer was put at the interface by hand. The potentials have no explicit long-range electrostatics. PET-MAD's energies favour large dipoles more than r²SCAN's do, so it probably exaggerates differences between layers. The slab's free faces can set its gap. The melt's height is fixed by an assumed volume for each oxide, which the added thickness mostly repeats.", "note": "This is one small glass. Its step scatters from glass to glass by 0.6 to 1.2 V, depending on the layer, so only the mean of many is a prediction. A state's shares are as our DFT code divides it among the atoms, and another division would give other shares.", "caution": "Some of these results are doubtful; see the notes after them.", "zero_of_the_shifts": "The blank only adds HfO₂ to HfO₂, which should shift nothing, yet its vacuum step lies 0.26 ± 0.05 V from that of the stack with no layer, for an unknown cause. So the zero of these shifts is unsure by about that much, and those from the blank were mostly more negative than the measured ones.", "threshold_shift_of_all_cells_V": {"mean": -0.707, "standard_error": 0.075, "cells": 128, "mean_from_the_stack_with_no_layer": -0.443}, "r2SCAN": {"vacuum_step_hafnia_less_silica_eV": -0.694, "slab_gap_eV": 4.595, "highest_filled_state_shares": {"O": 0.95, "Si": 0.0, "Hf": 0.05, "Li": 0.0, "Dy": 0.0}, "lowest_empty_state_shares": {"O": 0.4, "Si": 0.0, "Hf": 0.6, "Li": 0.0, "Dy": 0.0}, "threshold_shift_V": -0.72, "largest_force_left_eV_per_angstrom": 0.095, "dopants": {"Dy": {"effective_coordination_number": 4.05, "oxygen_bond_angstrom": 2.165, "share_of_its_oxygens_on_Si": 0.44, "share_of_its_oxygens_on_Hf": 0.67}, "Li": {"effective_coordination_number": 3.35, "oxygen_bond_angstrom": 1.969, "share_of_its_oxygens_on_Si": 0.56, "share_of_its_oxygens_on_Hf": 0.67}}, "Si_O_Si_bridges": 43, "oxygens_on_one_Si": 10, "O_O_bonds": 0}, "structure_from_the_learned_potentials": {"cell_angstrom": [10.5, 10.5, 28.0], "elements": "O O O O O Si Si O Si Si Si O Si Si O O O Si O Si Si O O Si Si Si O O O O O Si O O O O O O O O Si O O O Si O O O O O O O O Si O O O Si Si O Si Si Si O Si O Si O O O O O Hf O O O Hf O Hf O O O O O O O Hf O O O Hf Hf O O O O Hf O O O O O O Hf Hf O Hf O Hf O O Hf O O Hf Hf O O Hf O Hf O Hf O Hf O Hf O O Hf O Hf O O Hf O O O O O O O Hf Hf O Li O Li O Li Li O O Li O Dy Dy Li", "tags": "10101100000011110010110100110001001100111010000101011100101101001011011021122222121211221221222121211111111222211122211221121112221212122121121111111111111111", "positions_angstrom": [[10.248, 6.779, 11.388], [6.463, 9.793, 5.438], [8.558, 5.332, 13.095], [7.145, 3.904, 5.819], [2.842, 4.511, 14.207], [9.231, 0.794, 9.179], [5.062, 9.721, 6.276], [4.737, 3.018, 6.362], [2.286, 0.317, 6.356], [1.471, 7.931, 7.624], [6.609, 5.971, 8.711], [3.157, 4.156, 8.092], [3.444, 6.235, 11.35], [9.743, 5.338, 12.018], [1.386, 7.995, 9.371], [5.036, 3.054, 13.673], [5.326, 6.929, 8.336], [5.747, 4.28, 6.554], [0.872, 9.182, 11.755], [3.699, 2.698, 7.552], [0.997, 7.754, 11.036], [4.513, 2.035, 11.362], [3.79, 0.089, 5.72], [1.223, 4.475, 14.327], [8.681, 3.822, 6.387], [6.807, 9.943, 8.705], [9.73, 10.073, 10.016], [4.391, 7.417, 10.689], [4.597, 8.189, 6.166], [6.177, 4.528, 8.104], [0.676, 4.201, 8.731], [3.601, 1.622, 10.097], [8.748, 3.639, 8.007], [8.982, 10.395, 5.499], [2.238, 7.121, 11.931], [6.756, 6.36, 10.301], [1.889, 9.407, 7.067], [8.011, 6.479, 7.99], [9.718, 2.175, 9.898], [7.57, 0.805, 9.106], [2.167, 4.103, 9.36], [4.516, 2.015, 8.77], [0.731, 3.057, 14.996], [9.978, 0.842, 7.715], [9.97, 1.032, 6.099], [5.452, 10.163, 7.815], [8.366, 7.775, 5.676], [2.325, 2.688, 10.116], [2.732, 6.909, 7.372], [3.147, 1.085, 13.483], [0.962, 0.732, 5.491], [5.674, 0.449, 12.98], [3.012, 0.146, 10.112], [4.537, 1.63, 12.928], [9.45, 2.54, 5.74], [2.49, 1.681, 7.229], [4.358, 5.388, 12.362], [7.912, 9.303, 6.017], [6.0, 7.715, 10.843], [6.37, 9.026, 9.962], [9.066, 6.73, 6.731], [4.407, 4.581, 13.809], [4.341, 6.862, 7.027], [4.889, 5.607, 6.122], [6.315, 9.522, 13.37], [9.337, 5.275, 6.049], [9.73, 3.677, 9.319], [7.909, 9.723, 13.467], [0.046, 7.358, 7.061], [2.681, 5.32, 10.273], [9.333, 4.548, 10.628], [7.828, 9.237, 7.651], [9.68, 9.393, 21.022], [0.152, 9.715, 15.226], [4.412, 7.586, 16.871], [0.293, 0.643, 20.743], [7.011, 7.642, 22.113], [5.86, 2.393, 22.552], [4.42, 2.391, 21.033], [3.052, 9.384, 22.495], [9.464, 0.796, 16.828], [0.608, 5.893, 22.558], [0.716, 5.692, 15.251], [5.86, 5.896, 22.552], [9.256, 4.246, 16.711], [9.454, 2.455, 18.787], [7.012, 4.143, 22.118], [3.051, 5.888, 22.506], [4.269, 9.389, 18.963], [0.293, 4.141, 20.746], [9.677, 2.393, 21.025], [3.212, 7.678, 18.452], [3.015, 0.641, 20.547], [5.54, 4.141, 20.736], [3.052, 2.383, 22.511], [9.43, 5.814, 18.868], [9.679, 5.893, 21.021], [7.27, 0.041, 16.237], [0.608, 2.39, 22.562], [1.98, 9.155, 17.89], [6.887, 2.238, 18.461], [4.468, 0.405, 16.839], [9.473, 9.53, 18.857], [8.862, 0.401, 14.769], [0.164, 5.812, 17.183], [5.595, 8.941, 14.684], [0.204, 9.603, 17.216], [5.542, 7.639, 20.727], [4.423, 5.889, 21.032], [3.018, 7.629, 20.547], [8.299, 2.397, 22.49], [8.085, 7.544, 18.324], [6.932, 9.283, 18.436], [4.288, 5.879, 18.917], [1.76, 7.638, 22.132], [1.758, 4.138, 22.138], [8.268, 4.143, 20.533], [10.162, 0.787, 13.193], [5.536, 5.787, 17.087], [8.268, 0.647, 20.533], [7.009, 0.644, 22.116], [9.817, 7.685, 17.085], [3.178, 0.543, 18.305], [8.299, 9.394, 22.483], [2.989, 4.28, 18.424], [3.855, 2.414, 18.83], [7.973, 0.602, 18.313], [3.016, 4.131, 20.554], [0.609, 9.391, 22.559], [4.425, 9.389, 21.024], [6.913, 5.847, 18.64], [1.76, 0.639, 22.134], [1.846, 6.244, 18.146], [0.296, 7.644, 20.738], [7.966, 4.011, 18.401], [5.86, 9.393, 22.546], [8.3, 5.897, 22.485], [1.427, 1.074, 17.426], [8.27, 7.641, 20.531], [1.166, 3.926, 17.757], [6.712, 4.147, 16.753], [5.538, 0.643, 20.731], [0.082, 2.534, 16.905], [5.722, 9.322, 16.696], [6.209, 8.176, 12.371], [1.13, 10.264, 10.128], [6.962, 7.327, 16.565], [6.18, 7.161, 14.495], [0.499, 4.524, 12.809], [5.348, 2.58, 17.29], [3.656, 9.023, 9.736], [8.46, 2.318, 14.565], [4.098, 4.33, 16.862], [10.082, 2.596, 13.376], [5.496, 5.406, 14.718], [7.709, 4.238, 14.817], [1.454, 10.293, 13.534], [9.486, 10.003, 11.853]]}, "structure_after_r2SCAN": {"cell_angstrom": [10.5, 10.5, 28.0], "elements": "O O O O O Si Si O Si Si Si O Si Si O O O Si O Si Si O O Si Si Si O O O O O Si O O O O O O O O Si O O O Si O O O O O O O O Si O O O Si Si O Si Si Si O Si O Si O O O O O Hf O O O Hf O Hf O O O O O O O Hf O O O Hf Hf O O O O Hf O O O O O O Hf Hf O Hf O Hf O O Hf O O Hf Hf O O Hf O Hf O Hf O Hf O Hf O O Hf O Hf O O Hf O O O O O O O Hf Hf O Li O Li O Li Li O O Li O Dy Dy Li", "tags": "10101100000011110010110100110001001100111010000101011100101101001011011021122222121211221221222121211111111222211122211221121112221212122121121111111111111111", "positions_angstrom": [[10.286, 6.811, 11.244], [6.463, 9.793, 5.438], [8.645, 5.458, 13.01], [7.145, 3.904, 5.819], [2.952, 4.498, 13.949], [9.226, 0.8, 9.177], [5.062, 9.721, 6.276], [4.737, 3.018, 6.362], [2.286, 0.317, 6.356], [1.471, 7.931, 7.624], [6.609, 5.971, 8.711], [3.157, 4.156, 8.092], [3.474, 6.268, 11.284], [9.782, 5.394, 11.9], [1.437, 8.028, 9.339], [5.238, 3.132, 13.585], [5.326, 6.929, 8.336], [5.747, 4.28, 6.554], [0.936, 9.197, 11.674], [3.699, 2.698, 7.552], [1.057, 7.766, 10.99], [4.611, 2.147, 11.31], [3.79, 0.089, 5.72], [1.334, 4.5, 14.076], [8.681, 3.822, 6.387], [6.807, 9.943, 8.705], [9.731, 10.056, 9.97], [4.394, 7.486, 10.652], [4.597, 8.189, 6.166], [6.177, 4.528, 8.104], [0.676, 4.201, 8.731], [3.628, 1.681, 10.124], [8.748, 3.639, 8.007], [8.982, 10.395, 5.499], [2.268, 7.116, 11.917], [6.751, 6.347, 10.295], [1.889, 9.407, 7.067], [8.011, 6.479, 7.99], [9.727, 2.178, 9.897], [7.567, 0.812, 9.099], [2.168, 4.13, 9.354], [4.516, 2.015, 8.77], [0.834, 3.086, 14.726], [9.978, 0.842, 7.715], [9.97, 1.032, 6.099], [5.452, 10.163, 7.815], [8.366, 7.775, 5.676], [2.352, 2.742, 10.15], [2.732, 6.909, 7.372], [3.323, 1.164, 13.426], [0.962, 0.732, 5.491], [5.843, 0.529, 12.828], [3.029, 0.209, 10.2], [4.7, 1.704, 12.862], [9.45, 2.54, 5.74], [2.49, 1.681, 7.229], [4.479, 5.406, 12.186], [7.912, 9.303, 6.017], [6.012, 7.712, 10.814], [6.388, 9.022, 9.944], [9.066, 6.73, 6.731], [4.533, 4.635, 13.653], [4.341, 6.862, 7.027], [4.889, 5.607, 6.122], [6.435, 9.584, 13.237], [9.337, 5.275, 6.049], [9.73, 3.674, 9.304], [8.039, 9.73, 13.273], [0.046, 7.358, 7.061], [2.682, 5.394, 10.195], [9.284, 4.585, 10.559], [7.828, 9.237, 7.651], [9.843, 9.472, 20.728], [0.288, 9.768, 14.971], [4.543, 7.672, 16.6], [0.455, 0.722, 20.449], [7.174, 7.722, 21.819], [6.023, 2.472, 22.258], [4.583, 2.47, 20.739], [3.215, 9.464, 22.201], [9.613, 0.862, 16.559], [0.77, 5.972, 22.264], [0.877, 5.746, 14.974], [6.023, 5.975, 22.258], [9.364, 4.308, 16.418], [9.609, 2.531, 18.505], [7.175, 4.223, 21.824], [3.213, 5.967, 22.212], [4.454, 9.468, 18.636], [0.456, 4.22, 20.452], [9.84, 2.472, 20.731], [3.34, 7.754, 18.167], [3.178, 0.72, 20.253], [5.703, 4.22, 20.442], [3.214, 2.463, 22.217], [9.583, 5.883, 18.578], [9.841, 5.972, 20.727], [7.404, 0.112, 16.02], [0.771, 2.47, 22.268], [2.129, 9.256, 17.66], [7.046, 2.304, 18.209], [4.642, 0.56, 16.596], [9.642, 9.61, 18.581], [8.99, 0.453, 14.545], [0.298, 5.878, 16.891], [5.7, 9.042, 14.545], [0.361, 9.679, 16.957], [5.704, 7.718, 20.433], [4.586, 5.968, 20.738], [3.18, 7.708, 20.253], [8.462, 2.476, 22.196], [8.249, 7.614, 18.04], [7.102, 9.352, 18.211], [4.434, 5.959, 18.627], [1.923, 7.718, 21.838], [1.921, 4.217, 21.844], [8.431, 4.222, 20.239], [10.285, 0.846, 12.967], [5.67, 5.876, 16.834], [8.43, 0.726, 20.239], [7.172, 0.723, 21.822], [9.98, 7.76, 16.81], [3.322, 0.644, 18.028], [8.462, 9.473, 22.189], [3.125, 4.367, 18.13], [4.002, 2.508, 18.545], [8.133, 0.679, 18.053], [3.178, 4.21, 20.26], [0.772, 9.47, 22.265], [4.588, 9.468, 20.73], [7.064, 5.928, 18.379], [1.923, 0.718, 21.84], [1.992, 6.324, 17.824], [0.459, 7.723, 20.444], [8.105, 4.089, 18.129], [6.023, 9.472, 22.252], [8.463, 5.976, 22.191], [1.58, 1.15, 17.126], [8.433, 7.72, 20.237], [1.294, 4.006, 17.483], [6.8, 4.198, 16.531], [5.701, 0.722, 20.437], [0.223, 2.602, 16.651], [5.826, 9.426, 16.548], [6.272, 8.183, 12.321], [1.136, 10.283, 10.08], [7.115, 7.397, 16.311], [6.346, 7.26, 14.306], [0.567, 4.549, 12.581], [5.473, 2.64, 17.006], [3.683, 9.103, 9.753], [8.555, 2.35, 14.287], [4.206, 4.432, 16.559], [10.14, 2.642, 13.112], [5.596, 5.524, 14.52], [7.743, 4.236, 14.586], [1.595, 10.399, 13.346], [9.535, 9.95, 11.795]]}, "notes_on_the_results": {"known_limit": "Where our DFT code holds a lanthanide's 4f shell in the core, it uses pslibrary's PAW files with an added f projector. That projector was set by agreement with VASP, so a repeat in VASP isn't wholly independent. "}, "run_times": ["melt and quench of 2 cells with the learned potential PET-MAD, 64 runs (158 atoms): 2,567 to 4,824 s each on 4 vCPUs (AMD EPYC, Intel Xeon).", "r²SCAN relaxation in our DFT code, 128 runs (158 atoms): 110 to 700 s each on 16 vCPUs (AMD EPYC, Intel Xeon).", "HSE06 single point in our DFT code, 4 runs (158 atoms): 462 to 659 s each on 16 vCPUs (AMD EPYC)."]}